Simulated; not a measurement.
{"material": "amorphous Ge₉Se₆₇S₂₄", "nominal_atomic_percent": {"Ge": 9.0, "S": 24.0, "Se": 67.0}, "how_its_cells_were_made": "A learned potential (a NEP) cooled 6 melts of about 100 atoms (starting temperature 1200 K) at 0.7 K/ps, under 0.3 GPa, and another, PET-MAD, annealed them. VASP, in r²SCAN+rVV10 without spin, then relaxed each glass's atoms and volume at 0 K. The melts were cooled under a load, which was chosen to bring six trial glasses near their measured densities. So fast a quench leaves more disorder than a real glass has, and the composition may really crystallise or unmix.", "cell": "Number 3 of 6. One cell's values scatter about the glass's.", "atoms_in_the_cell": {"Ge": 9, "S": 24, "Se": 67}, "structure": {"method": "A learned potential's quench, last relaxed in r²SCAN+rVV10 by our DFT code.", "cubic_cell_side_angstrom": 14.458, "positions_angstrom": {"Ge": [[1.0, 5.88, 13.01], [1.33, 1.09, 4.07], [7.77, 13.73, 7.38], [4.09, 7.53, 13.58], [2.4, 13.08, 2.7], [9.51, 9.41, 5.67], [10.52, 11.45, 7.74], [1.15, 14.43, 10.82], [12.12, 8.49, 0.44]], "S": [[12.45, 7.73, 12.81], [2.95, 14.1, 4.62], [11.78, 3.99, 4.7], [14.15, 1.59, 10.17], [11.8, 6.02, 3.95], [2.68, 7.5, 7.34], [11.52, 10.42, 6.0], [4.53, 2.12, 11.03], [14.35, 12.56, 11.06], [13.0, 6.98, 5.35], [11.15, 0.13, 3.37], [8.94, 8.93, 12.77], [1.32, 5.31, 0.67], [11.5, 10.86, 9.67], [12.41, 0.54, 10.11], [2.21, 0.26, 12.78], [5.07, 0.35, 0.85], [0.44, 6.36, 5.09], [7.14, 12.6, 5.55], [9.18, 2.3, 1.53], [10.03, 4.29, 8.15], [7.38, 1.46, 7.02], [3.3, 2.58, 1.89], [14.26, 4.38, 11.9]], "Se": [[9.86, 5.51, 0.09], [7.89, 7.04, 7.66], [9.96, 7.61, 1.09], [13.8, 12.57, 7.67], [5.3, 5.62, 5.41], [5.44, 8.78, 11.99], [7.83, 3.8, 12.2], [7.16, 5.95, 11.51], [3.92, 8.05, 9.11], [3.05, 9.58, 3.59], [13.83, 5.7, 1.67], [12.05, 11.18, 2.69], [11.12, 1.18, 1.42], [12.59, 4.2, 6.72], [1.27, 11.01, 3.1], [13.51, 3.17, 13.63], [3.33, 5.49, 6.66], [7.62, 2.6, 10.2], [5.43, 6.84, 0.98], [11.36, 2.74, 12.83], [13.9, 7.46, 8.4], [4.2, 12.68, 1.19], [1.1, 11.53, 12.6], [6.88, 5.04, 7.05], [2.75, 14.34, 8.99], [11.56, 0.49, 12.18], [9.58, 4.32, 2.2], [2.93, 11.34, 10.99], [4.77, 11.7, 8.3], [5.87, 4.57, 0.36], [6.39, 14.27, 13.66], [4.05, 3.34, 9.33], [7.77, 11.08, 0.51], [2.46, 9.0, 0.01], [5.57, 1.15, 5.75], [9.25, 7.16, 11.53], [12.08, 10.87, 0.34], [8.44, 10.29, 7.58], [14.05, 1.17, 5.67], [0.15, 8.06, 12.5], [5.37, 3.32, 2.23], [8.16, 9.14, 3.7], [8.32, 13.34, 0.23], [2.45, 1.95, 8.04], [4.17, 9.72, 1.52], [4.81, 11.03, 12.3], [2.06, 3.31, 3.62], [10.15, 11.84, 11.11], [6.68, 14.29, 4.16], [11.62, 7.49, 9.25], [6.95, 10.93, 2.73], [13.9, 8.03, 1.93], [0.67, 0.08, 2.01], [0.39, 9.41, 9.27], [0.98, 10.82, 7.51], [11.34, 5.27, 9.78], [10.14, 13.78, 7.67], [13.35, 13.37, 5.53], [6.54, 12.86, 9.29], [5.52, 9.41, 8.09], [0.47, 4.35, 6.28], [8.24, 10.52, 11.36], [10.24, 12.6, 3.11], [2.87, 2.35, 12.53], [9.58, 7.03, 5.95], [9.78, 2.44, 9.28], [3.21, 5.85, 12.14]]}}, "density": {"method": "The volume that VASP's r²SCAN+rVV10 gave after the learned potential's quench.", "known_error": "It was about 4% under the measured density in 32 chalcogenide glasses and films.", "g_per_cm3": 3.69}, "thermal_conductivity": {"method": "Calculated by the harmonic theory of Allen and Feldman, in r²SCAN+rVV10 without spin, by our plane-wave PAW DFT code. That relaxed the cell's atoms again at its volume, to 0.003 eV/Å, and found its force constants by perturbation theory, at 300 eV and Γ. They were interpolated to 4×4×4 wavevectors, with the long-ranged forces of the Born charges. A mode's diffusivity sums its couplings to the others by the heat flux, and we gave that sum's delta function a Gaussian's standard deviation of 0.41 meV, which is four spacings of the lower half of the modes. The modes have Bose–Einstein statistics, and the structure is frozen at every temperature. Anharmonicity, the long free paths of sound waves, any electrons' heat and a film's interfaces are left out.", "known_error": "It usually reads low, and it failed its check on changes. For about 35 chalcogenide glasses and films at room temperature, it gave a median of about 0.75 of the measured value, and 0.6 to 1.15 for eight in ten. Most bulk selenides read about 0.7, as did Ge₂Sb₂Te₅, the best-measured film, while one laboratory's films and two Te-rich glasses mostly read high. It followed the changes among bulk Ge–Ga–Se glasses, but among like tellurides it did worse than assuming none. Other temperatures are unchecked, and many such glasses soften or crystallise below 600 K.", "at_300_k_w_per_m_k": 0.116, "along_x_y_and_z_at_300_k_w_per_m_k": [0.116, 0.142, 0.0899], "by_temperature_w_per_m_k": {"100 K": 0.108, "150 K": 0.113, "200 K": 0.115, "250 K": 0.116, "300 K": 0.116, "400 K": 0.117, "500 K": 0.117, "600 K": 0.117}}, "dielectric_response": {"method": "Perturbation theory in r²SCAN+rVV10 by our DFT code, on one shifted k-point, with the ions' part from the harmonic modes at Γ. One soft mode can dominate that part in a cell.", "known_error": "These weren't checked against measurements, and defect levels in a quenched cell's gap can inflate them. In 99 chalcogenide cells the electronic constant was a median 6% above that of a method in VASP, and the static one 9%.", "electronic_dielectric_constant": 6.34, "static_dielectric_constant": 7.61, "mean_born_charges_e": {"Ge": 2.4, "S": -0.55, "Se": -0.12}}, "run_times": ["r²SCAN+rVV10 relaxation, perturbation theory with a field and Allen–Feldman sums in our DFT code (100 atoms): 968 s on 16 vCPUs (AMD EPYC)."]}